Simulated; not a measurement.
{"formula": "Ca2Co", "space_group": "C2/m", "property": "plasma frequency and Fermi velocity", "method": {"name": "r²SCAN+rVV10", "program": "The DFT code and BoltzTraP2 26.3.1", "known_error": "In our tests on 28 metals, its plasma frequencies missed the measured ones by 13% in the median and were mostly too high, most of all in the magnets Fe and FeSn, at 1.7 and 2.6 times the measured."}, "notes": ["BoltzTraP2 interpolated the bands from 1150 irreducible k-points. The sums over the Fermi surface are at 300 K, without spin–orbit coupling. The plasma frequency is Drude's, unscreened. All electrons are taken to have one mean free path λ, which isn't calculated. Correlations that make electrons heavier are left out.", "These are the figures of the magnetic order that is given, and can change much with that order.", "The remaining notes are on the crystal's structure and ground state.", "r²SCAN puts the magnetic metals Cr, Fe and Co too low in energy beside many of their compounds, so one that has been made can seem unstable, most of all where that element is among its competing phases.", "r²SCAN+rVV10 can give a metal moments that are too large, or that the real one lacks, and can choose the wrong order."], "values": {"plasma_frequency_eV": 2.04, "rms_fermi_velocity_1e5_m_per_s": 2.51, "resistivity_times_mean_free_path_1e-16_ohm_m2": 32.5, "lowest_plasma_frequency_eV": 1.49, "highest_plasma_frequency_eV": 2.41, "resistivity_times_mean_free_path_along_best_axis_1e-16_ohm_m2": 23.3, "resistivity_times_mean_free_path_along_worst_axis_1e-16_ohm_m2": 57.0}, "structure": {"cell": {"a": 15.285, "b": 3.987, "c": 6.006, "beta": 101.67}, "sites": [["Ca", "4i", 0.086, 0, 0.2951], ["Ca", "4i", 0.3384, 0, 0.175], ["Co", "4i", 0.2617, 0, 0.5853]], "relaxed_in": "r²SCAN+rVV10", "starting_structure": "a calculated one from the Open Quantum Materials Database"}, "ground_state": {"method": "r²SCAN+rVV10", "program": "dft", "energy_above_hull_meV_per_atom": 129, "magnetic_order": "antiferromagnetic"}, "notes_on_the_results": {"notes": ["The plasma frequency is 2.41 eV along b, 2.10 at 12° from the normal to the ab plane and 1.49 at 12° from a, with a root mean square of 2.04. On their own k-mesh, these sums have 0.75 states per eV and atom at the Fermi level.", "The resistivity times λ is 23.3 × 10⁻¹⁶ Ω m² along b, 31.2 at 19° from the normal to the ab plane and 57.0 at 19° from a, with a harmonic mean of 32.5."]}, "run_times": {"this_property": ["r²SCAN+rVV10 single point with band energies, 8 runs (12 atoms, 320 k-points, spin-polarised): from 60 s (bands at 64 k-points) to 2.2 min (bands at 320 k-points) on 16 vCPUs (AMD EPYC), summing to 13 min.", "BoltzTraP2, band interpolation and Boltzmann transport, 4 runs (12 atoms, 16 bands): from 3 s (64 irreducible k-points) to 9 s (1,150 irreducible k-points) on 4 vCPUs (AMD EPYC), summing to 22 s.", "Together these used 3.5 vCPU-hours."]}}